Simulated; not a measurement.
{"formula": "CaIr3Si7", "space_group": "R-3c", "property": "surface energy and work function", "of": {"face": "(0 0 0 1)", "terminations": ["Ca, with 3 Si at 0.59 Å beneath it as cut", "3 Si, with Ir3Si at 1.08 Å beneath it as cut"]}, "method": {"name": "r²SCAN on a slab", "program": "dft", "known_error": "In our r²SCAN tests, work functions were 0.2 eV too low on average and up to 0.7 (37 faces of 16 crystals), and five elements' mean surface energies within 21% of measurement; compounds' are untested."}, "notes": ["The surface stress is rough: in our test on one face of a metal, it went from 0.8 to 1.9 N/m with the mesh and the thickness.", "The cut breaks 12.0 Ca–Si (3.12 to 3.19 Å), 12.0 Ir–Si (2.45 Å) and 6.0 Ca–Ir (3.07 Å) bonds per nm², for the two new faces together.", "The slab's two sides differ, so its energy and stress are their means, and any pair of numbers is in the order of the terminations.", "The slab is bare and stoichiometric. A learned potential (PET-OMat) chose its cut and starting positions, from which r²SCAN relaxed it, with its middle held. A reconstruction may have been missed, and no other thickness was tried.", "The values leave out spin–orbit coupling."], "values": {"mean_surface_energy_J_per_m2": 1.69, "work_function_eV": [3.45, 4.9], "mean_tensile_surface_stress_averaged_over_directions_N_per_m": 1.0, "outer_atoms_move_out_from_slab_middle_A": [{"Ca": -0.04}, {"Si": -0.18}]}, "structure": {"cell": {"a": 7.601, "c": 20.002}, "sites": [["Ca", "6b", 0, 0, 0], ["Ir", "18e", 0.3206, 0, 0.25], ["Si", "6a", 0, 0, 0.25], ["Si", "36f", 0.0129, 0.2016, 0.1372]], "relaxed_in": "r²SCAN", "starting_structure": "a calculated one from the Materials Project", "slab": {"atoms": 44, "thickness_A": 13.3, "surface_cell": {"a": 7.6, "b": 7.6, "gamma": 120.0}}}, "ground_state": {"method": "r²SCAN", "program": "dft", "energy_above_hull_meV_per_atom": 0, "magnetic_order": "none"}, "notes_on_the_results": {"notes": ["Another cut of this face gives 1.68 J/m²."]}, "run_times": {"this_property": ["The learned potential PET-OMat, first guess at the structure, which DFT may not use (22 atoms): 16 s on 4 vCPUs (AMD EPYC).", "The learned potential PET-OMat, screening and relaxations of candidate slabs, 3 runs (at most 112 atoms): from 2.3 min (1 face) to 6.6 min (14 faces) on 16 vCPUs (AMD EPYC), summing to 12 min.", "r²SCAN relaxation in a fixed cell, 7 runs (cell with vacuum): from 27 s (44 atoms, 25 k-points, 5 steps) to 4.4 min (88 atoms, 15 k-points, 7 steps) on 16 vCPUs (AMD EPYC), summing to 17 min.", "r²SCAN single point, 12 runs: from 28 s (22 atoms, 640 k-points) to 5.4 min (88 atoms, 35 k-points, cell with vacuum) on 16 vCPUs (AMD EPYC), summing to 30 min.", "Together these used 16 vCPU-hours.", "These runs were for 7 cuts of its faces together."]}}